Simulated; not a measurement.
{"formula": "TiTa2C3", "space_group": "Immm", "property": "relaxed structure and formation energy", "method": {"name": "r²SCAN", "program": "dft", "known_error": "On alloys and other crystals with few anions or none in our tests, it missed measured formation enthalpies by 0.05 eV per atom and volumes by 1.5% on average. Its competing phases and elements may have used any of our builds. Put on one zero, their energies agreed within 0.13 meV per atom in nine of ten, but about one magnetic run in fifty ended in another state."}, "notes": ["A learned potential took the relaxation's first steps, and DFT finished it. No distortion of lower symmetry was looked for, except any that an order of spins or orbitals brings, so the crystal may be unstable against one.", "The values with spin–orbit coupling rest on a further run, with no atom moved. All the others leave it out.", "The hull is built from a list of measured and predicted phases of these elements, in the same method. Most of those were relaxed by a learned potential and then loosely by DFT, which in a few left the potential's cell as it was.", "In our tests the cohesive energies of 22 transition metals missed by 0.4 eV per atom on average, and a compound carries its elements' errors in proportion.", "The states at the Fermi level are averaged over about 0.1 eV.", "A label such as C1 counts that element's sites, in the structure's order.", "The formation energy is relative to ω-Ti (lower in r²SCAN than its usual form), bcc Ta and graphite."], "values": {"formation_energy_eV_per_atom": -0.848, "energy_above_hull_meV_per_atom": 0, "cohesive_energy_eV_per_atom": 8.09, "band_gap_eV": 0.0, "states_at_fermi_level_per_eV_per_atom": 0.29, "unenhanced_sommerfeld_coefficient_mJ_per_K2_per_mol_of_atoms": 0.68, "density_g_per_cm3": 11.42, "volume_Å3_per_atom": 10.8, "magnetic_order": "none", "formation_energy_with_spin_orbit_eV_per_atom": -0.844, "band_gap_with_spin_orbit_eV": 0.0, "states_at_fermi_level_with_spin_orbit_per_eV_per_atom": 0.29, "dimensions_of_bonding": 3, "is_polar": false, "nearest_neighbours_Å": {"Ta–C": 2.2, "Ti–C": 2.2}, "neighbours": {"Ti": "6 C (4 at 2.20 and 2 at 2.21 Å), 10 Ta (8 at 3.12 and 2 at 3.15 Å) and 2 Ti at 3.13 Å [TiC₆ octahedron]", "Ta": "6 C (2 at 2.20, 2 at 2.21 and 2 at 2.24 Å), 7 Ta (1 at 3.09, 2 at 3.13 and 4 at 3.14 Å) and 5 Ti (4 at 3.12 and 1 at 3.15 Å) [TaC₆ octahedron]", "C1": "4 Ta at 2.20 Å and 2 Ti at 2.21 Å", "C2": "2 Ti at 2.20 Å and 4 Ta (2 at 2.21 and 2 at 2.24 Å)"}, "lowest_mixture_of_other_formulas": [{"formula": "Ti2Ta3C5", "space_group": "C2/m", "share_of_atoms": 0.556, "formation_energy_eV_per_atom": -0.872, "structure_is_from": "our own calculations"}, {"formula": "TiTa3C4", "space_group": "Pm-3m", "share_of_atoms": 0.444, "formation_energy_eV_per_atom": -0.811, "structure_is_from": "Alexandria"}], "energy_above_that_mixture_meV_per_atom": -3}, "structure": {"cell": {"a": 3.129, "b": 4.416, "c": 9.382}, "sites": [["Ti", "2a", 0, 0, 0], ["Ta", "4i", 0, 0, 0.3353], ["C", "2d", 0.5, 0, 0.5], ["C", "4j", 0.5, 0, 0.1646]], "relaxed_in": "r²SCAN", "before_relaxation": {"source": "a calculated one from the Alexandria database", "space_group": "Immm", "cell": {"a": 3.133, "b": 4.448, "c": 9.403}, "sites": [["Ti", "2a", 0, 0, 0], ["Ta", "4i", 0, 0, 0.3348], ["C", "2d", 0.5, 0, 0.5], ["C", "4j", 0.5, 0, 0.1644]]}}, "notes_on_the_results": {"notes": ["Through its 6 C, Ti shares edges with 2 Ti and 10 Ta, and corners with 2 Ti (Ti–C–Ti 180°) and 4 Ta. Through its 6 C, Ta shares edges with 5 Ti and 7 Ta, and corners with 2 Ti and 4 Ta (Ta–C–Ta 180°).", "Another structure of this formula, one from our own calculations in space group Pmma, lies 5 meV per atom above the crystal, which counts as a tie, and has nearly the same volume.", "The relaxed crystal is itself among the listed phases, one from Alexandria.", "No lower state came from starting with parallel or opposed spins."]}, "run_times": {"relaxation_and_ground_state": ["The learned potential PET-MAD, first guess at the structure, which DFT may not use (6 atoms): 10 s on 4 vCPUs (Intel Xeon).", "r²SCAN single point, 8 runs: from 4 s (6 atoms, 135 k-points, spin-polarised) to 14 s (12 atoms, 240 k-points, spin-polarised, light settings) on 4 vCPUs (AMD EPYC), summing to 56 s.", "r²SCAN single point, 3 runs (12 atoms, spin-polarised, light settings): from 7 s to 10 s (both of those: 288 k-points) on 16 vCPUs (AMD EPYC), summing to 25 s.", "r²SCAN relaxation (6 atoms, 560 k-points, 5 steps): 8 s on 4 vCPUs (AMD EPYC).", "r²SCAN relaxation (6 atoms, 1,536 k-points, 4 steps): 7 s on 16 vCPUs (AMD EPYC).", "r²SCAN single point with band energies (6 atoms, 648 k-points, bands at 478 k-points): 14 s on 4 vCPUs (AMD EPYC).", "r²SCAN single point with density of states (6 atoms, 243 k-points, 1,944-point k-mesh for the density of states): 13 s on 4 vCPUs (AMD EPYC).", "r²SCAN+SOC single point with density of states (6 atoms, 243 k-points, 1,944-point k-mesh for the density of states): 10 s on 16 vCPUs (AMD EPYC).", "Together these used 18 vCPU-minutes."]}}